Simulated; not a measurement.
{"formula": "LaV2Al20", "space_group": "Fd-3m", "property": "relaxed structure and ground state", "method": {"name": "vdW-DF2", "program": "VASP 6.6.1", "in_general": "The crystal is relaxed with density functional theory in VASP, a plane-wave PAW code, using vdW-DF2, a nonlocal van der Waals functional, with spin. DFT starts from a learned potential's guess (PET-MAD or PET-OMat) where that lies near the starting structure, and from the starting structure too where the guess goes far. A few collinear magnetic orders are tried wherever a moment survives, and the relaxation keeps the starting symmetry unless such an order lowers it. All this is at 0 K, for perfectly ordered crystals, without zero-point energy, spin–orbit coupling or a Hubbard U. VASP gives the energies, forces and stresses, and our own optimiser moves the atoms and the cell, with the stress corrected for the finite cutoff."}, "values": {"volume_Å3_per_atom": 17.54, "density_g_per_cm3": 3.21, "formation_energy_eV_per_atom": -0.219, "band_gap_eV": 0.0, "magnetic_order": "none"}, "structure": {"origin_choice": 2, "cell": {"a": 14.777}, "sites": [["La", "8a", 0.125, 0.125, 0.125], ["V", "16d", 0.5, 0.5, 0.5], ["Al", "16c", 0, 0, 0], ["Al", "48f", 0.4865, 0.125, 0.125], ["Al", "96g", 0.0583, 0.0583, 0.3262]], "relaxed_in": "vdW-DF2", "starting_structure": "a measured one from the Crystallography Open Database", "before_relaxation": {"space_group": "Fd-3m", "origin_choice": 2, "cell": {"a": 14.623}, "sites": [["La", "8a", 0.125, 0.125, 0.125], ["V", "16d", 0.5, 0.5, 0.5], ["Al", "16c", 0, 0, 0], ["Al", "48f", 0.4871, 0.125, 0.125], ["Al", "96g", 0.0586, 0.0586, 0.3264]]}}, "measured": ["Measured at 293 K: a = 14.623 Å (Kangas et al., Journal of Solid State Chemistry, 2012; COD 1562867). The relaxed volume is 3.2% larger. In the measured cell, the relaxed fractional coordinates put every atom within 0.01 Å of its measured place."], "notes_on_the_results": {"notes": ["Relaxed LaV₂Al₂₀: space group Fd-3m, 46 atoms in the primitive cell, 17.54 Å³ per atom, 3.21 g/cm³", "Neighbours: La has 16 Al (4 at 3.20 and 12 at 3.28 Å). V has 12 Al (6 at 2.62 and 6 at 2.84 Å) [icosahedron]. Al1 has 12 Al at 3.17 Å and 2 La at 3.20 Å. Al2 has 2 V at 2.62 Å and 10 Al (2 at 2.75, 4 at 2.88 and 4 at 2.90 Å). Al3 has 10 Al at 2.75 to 3.17 Å, 1 V at 2.84 Å and 1 La at 3.28 Å.", "Formation energy: −0.219 eV per atom, from double hcp La (space group P6_3/mmc), bcc V (space group Im-3m) and fcc Al (space group Fm-3m).", "Magnetism: no moments survive from a start with parallel spins.", "Band gap (vdW-DF2): none, so it is a metal. The density of states at the Fermi level, averaged over about 0.1 eV, is 0.34 per eV per atom."]}, "run_times": {"this_calculation": ["The learned potential PET-OMat, first guess at the structure, which DFT may not use (46 atoms): 14 s on 4 vCPUs (AMD EPYC).", "VASP, vdW-DF2 single point, 2 runs (46 atoms): 4.5 min (2×2×2 k-mesh, spin-polarised, light settings) and 5.3 min (4×4×4 k-mesh) on 32 vCPUs.", "The learned potential PET-OMat, finite-difference Hessian to precondition DFT's relaxation (46 atoms): 11 s on 4 vCPUs (AMD EPYC).", "VASP, vdW-DF2 relaxation (46 atoms, 3×3×3 k-mesh, 4 steps): 7.9 min on 32 vCPUs (AMD EPYC).", "VASP, vdW-DF2 single point with band energies (46 atoms, 4×4×4 k-mesh, bands at 22 k-points): 12 min on 32 vCPUs (AMD EPYC).", "Together these used 16 vCPU-hours."]}}